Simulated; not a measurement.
{"formula": "KAgCl2", "space_group": "Cmcm", "property": "effective masses", "method": {"name": "r²SCAN+rVV10 without spin–orbit coupling or phonons, as the bare bands' conductivity masses, averaged over each edge's carriers at 300 K", "program": "The DFT code and BoltzTraP2 26.3.1", "known_error": "In our tests against HSE06 with spin–orbit coupling, r²SCAN's mean masses were 8% off for the electrons of 12 semiconductors and 13% off for the holes of nine, which were mostly too light."}, "notes": ["A carrier's mass is the harmonic mean over directions.", "The distance to the next band is the least at one k-point, among the states within 0.1 eV of the edge.", "Coordinates of k are in the reciprocal axes of the conventional cell.", "The remaining notes are on the crystal's structure and ground state.", "r²SCAN+rVV10 puts Cu's and Ag's filled d levels too high, so such a compound's gap is typically 1 to 2 eV too narrow, and can close."], "values": {"electron_mass_mₑ": 0.44, "electron_masses_by_direction_mₑ": {"along a": 0.41, "along c": 0.44, "along b": 0.47}, "electron_density_of_states_mass_mₑ": 0.43, "effective_density_of_conduction_states_at_300_K_per_cm3": 7.1e+18, "conduction_bottom_at": "Γ", "distance_to_the_next_conduction_band_eV": 2.12, "hole_mass_mₑ": 1.5, "hole_masses_by_direction_mₑ": {"along c": 0.7, "along b": 2.1, "along a": 6.3}, "hole_density_of_states_mass_mₑ": 2.0, "effective_density_of_valence_states_at_300_K_per_cm3": 7.1e+19, "valence_top_at": "zone-boundary point k = (0, 1, 0)", "distance_to_the_next_valence_band_eV": 0.13}, "structure": {"cell": {"a": 4.237, "b": 14.187, "c": 7.11}, "sites": [["K", "4c", 0, 0.393, 0.25], ["Ag", "4c", 0, 0.1349, 0.25], ["Cl", "4a", 0, 0, 0], ["Cl", "4c", 0, 0.7323, 0.25]], "relaxed_in": "r²SCAN+rVV10", "starting_structure": "a calculated one, made by putting other elements into a structure from the Materials Project or the Crystallography Open Database and relaxing it with the learned potential PET-OMat"}, "ground_state": {"method": "r²SCAN+rVV10", "program": "dft", "energy_above_hull_meV_per_atom": 34, "magnetic_order": "none"}, "notes_on_the_results": {"notes": ["The remaining notes are on the crystal's structure and ground state.", "Another structure of this formula, one from Alexandria in space group P2_1/c, lies 18 meV per atom below the crystal."]}, "run_times": {"this_property": ["r²SCAN+rVV10 single point with band energies, 2 runs (8 atoms, 48 k-points): 11 s (bands at 31 k-points) and 17 s (bands at 56 k-points) on 4 vCPUs (Intel Xeon).", "r²SCAN+rVV10 single point with band energies, 4 runs (8 atoms, 48 k-points): from 8 s (bands at 197 k-points) to 30 s (bands at 320 k-points) on 16 vCPUs (Intel Xeon), summing to 73 s.", "BoltzTraP2, band interpolation and Boltzmann transport (8 atoms, 5 bands, 499 irreducible k-points): 15 s on 4 vCPUs (AMD EPYC).", "Together these used 22 vCPU-minutes."]}}